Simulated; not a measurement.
{"formula": "CuFeS2", "space_group": "I-42d", "property": "sound speeds, the Debye temperature, and rough estimates of the thermal conductivity", "method": {"name": "Christoffel's equation for sound, starting from the crystal as relaxed in revPBE", "program": "dft", "run_in": "revPBE", "by_quantity": ["Debye temperature, longitudinal speed of sound, transverse speed of sound: revPBE, from the elastic constants"], "in_general": "The elastic constants, from strained cells in the ground state's own method, give the speeds and the Debye temperature. Cahill's model gives the conductivity of a glass, and Slack's formula a rough one for the crystal, with no scattering calculated and the anharmonicity guessed from Poisson's ratio. In our test on 51 measured crystals, with r²SCAN's elastic constants, Slack's was typically off by a factor of 2.6, either way. The ground state's own program gives the stresses. Our own scripts fit the elastic constants to them, and apply the published formulas.", "caveats": ["The ground state's runs didn't search the filling of the open d or f shell, so a state of lower energy, perhaps with a gap, may have been missed."]}, "structure": {"cell": {"a": 5.318, "c": 10.485}, "sites": [["Cu", "4a", 0, 0, 0], ["Fe", "4b", 0, 0, 0.5], ["S", "8d", 0.2598, 0.25, 0.125]], "relaxed_in": "revPBE", "starting_structure": "a measured one from the Crystallography Open Database"}, "values": {"longitudinal_sound_speed_of_a_polycrystal_in_km/s": 4.94, "shear_sound_speed_of_a_polycrystal_in_km/s": 2.39, "Debye_mean_of_the_sound_speeds_in_km/s": 2.68, "highest_sound_speed_in_any_direction_in_km/s": 5.15, "lowest_sound_speed_in_any_direction_in_km/s": 1.99, "acoustic_impedance_of_a_polycrystal_in_MRayl": 20.3, "Debye_temperature_from_the_elastic_constants_in_K": 301, "least_lattice_thermal_conductivity_at_300_K_by_Cahill's_model_in_W/(m_K)": 0.71, "lattice_thermal_conductivity_at_300_K_by_Slack's_formula_in_W/(m_K)": 1.9}, "notes_on_the_results": {"notes": ["Sound, from the elastic constants by the DFT code's revPBE: in a polycrystal 4.94 km/s lengthwise and 2.39 in shear, from a bulk modulus of 69.1 GPa, a shear modulus of 23.6 GPa and a density of 4.11 g/cm³. Its acoustic impedance is 20.3 MRayl.", "The three waves' speeds in km/s are 4.74, 2.71 and 2.69 along a; 4.65, 2.69 and 2.69 along c. Over all directions they range from 1.99 to 5.15.", "Debye temperature: 301 K, from a mean speed of 2.68 km/s, which is over the single crystal's directions and weights the slowest waves most.", "Cahill's model gives 0.71 W/(m K) at 300 K for the conductivity that its lattice would have as a glass, which is roughly the least that it could have.", "Slack's formula gives 1.9 W/(m K) at 300 K, for 8 atoms in the primitive cell and a Grüneisen parameter of 2.11, which is only guessed from Poisson's ratio, 0.35. No scattering of phonons was calculated."]}, "run_times": {"this_calculation": ["revPBE relaxation in a fixed cell for the elastic constants, 5 runs (8 atoms, 13×13×13 k-mesh, spin-polarised): from 45 s (1 step) to 11 min (5 steps) on 16 vCPUs, summing to 30 min."]}}